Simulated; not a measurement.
{"formula": "NiPtIrO6", "space_group": "P-31c", "property": "band gap", "method": {"name": "HSE06, without phonons or spin–orbit coupling", "program": "dft", "known_error": "In our tests on 44 magnetic insulators of 3d metals, HSE06 missed the measured gap, mostly an edge of absorption, by 0.7 eV on average, and was usually too wide."}, "notes": ["The least direct gap is taken within one spin.", "HSE06's band edges were sought on its k-mesh, at points where the ground state's bands lie at or near their edges, and where its own levels pointed to a narrower gap. So a place that symmetry doesn't fix is usually taken from those bands, and is only rough.", "HSE06 with spin–orbit coupling isn't set up here for magnets.", "Spin–orbit coupling, which is left out, may change this gap.", "An atomic sphere holds only a third to three quarters of a 4d or 5d ion's spin.", "Coordinates of k are in the reciprocal axes of the conventional cell.", "The remaining notes are on the crystal's structure and ground state.", "The magnetic orders were compared without spin–orbit coupling, which is strong on Ir, and can change which is lowest.", "r²SCAN+U can choose the wrong magnetic order, or give one to a crystal that really has none."], "caution": "Some of these results are doubtful; see the notes after them.", "structure": {"cell": {"a": 5.092, "c": 8.625}, "sites": [["Ni", "2b", 0, 0, 0], ["Pt", "2c", "1/3", "2/3", 0.25], ["Ir", "2d", "2/3", "1/3", 0.25], ["O", "12i", 0.008, 0.3525, 0.6277]], "relaxed_in": "r²SCAN+U (U = 2.4 eV on Ni)", "starting_structure": "a calculated one from the Alexandria database"}, "values": {"band_gap_eV": 0.44, "gap_type": "indirect", "valence_top_at": "near k = (0.53, −0.26, 0.45)", "conduction_bottom_at": "near k = (0.33, 0.33, 0.26)", "least_direct_gap_eV": 0.55, "least_direct_gap_at": "near k = (0.63, −0.3, 0.46)", "band_gap_with_spin_orbit_eV": null, "sizes_of_the_largest_moments_within_atomic_spheres_μB": {"Ni": 1.68, "Ir": 1.08, "O": 0.17}}, "ground_state": {"method": "r²SCAN+U", "program": "dft", "energy_above_hull_meV_per_atom": 91, "band_gap_eV": 0.0, "band_gap_with_spin_orbit_eV": 0.0, "magnetic_order": "ferrimagnetic", "kind_of_order_is_decided_in_this_method": false}, "notes_on_the_results": {"notes": ["At their nearest, the two edges' k-points lie 0.27 Å⁻¹ apart.", "Both edges belong to the minority spin.", "HSE06 can hold up moments and open a false gap in a compound of a 4d or 5d metal that is really a metal, as many ruthenates and molybdates are.", "The remaining notes are on the crystal's structure and ground state.", "The magnetic order is undecided, since the lowest states are too close to rank with confidence.", "The gap depends on the order: in r²SCAN+U and on the same k-points, another state, with opposed spins and no net moment, has a gap of 0.28 eV.", "The Ni and Ir ions lie on a symmetry axis and, by a rough count from the net moment, may have their d level partly filled, and no run started from a Jahn–Teller distortion that alternates from ion to ion. So r²SCAN+U could have missed a gap that needs such a distortion, or an order of the orbitals or charges.", "The crystal comes out as a metal with its U, which suits insulators: a U favours moments, and an order of charges or orbitals that would open a gap can be missed.", "Spin–orbit coupling takes the ground state's density of states at the Fermi level from 0.13 to 0.25 per eV per atom."]}, "run_times": {"this_property": ["HSE06 single point with band energies, 5 runs (18 atoms, 81 k-points, spin-polarised): from 72 s (bands at 6 k-points) to 1.7 min (bands at 7 k-points) on 16 vCPUs (AMD EPYC), summing to 7.1 min.", "PBEsol+U single point, 4 runs (18 atoms, 18 k-points, spin-polarised): 9 to 14 s each on 4 vCPUs (AMD EPYC), summing to 46 s.", "PBEsol+U search for the lowest filling of the orbitals (18 atoms, 18 k-points, spin-polarised, light settings): 15 s on 4 vCPUs (AMD EPYC).", "Together these used 2.0 vCPU-hours."]}}